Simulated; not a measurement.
{"title": "PH₂C(CH₃)₃(g) → PH₂* + C(CH₃)₃*, at the two atoms of one dimer (bare Si and bare Si) on otherwise Cl-covered Si(001)-2×1", "sort": "dissociative adsorption", "process": "epitaxy on Si from the vapour, or its doping, pretreatment or contamination", "equation": "PH₂C(CH₃)₃(g) → PH₂* + C(CH₃)₃*", "surface": "Cl-covered Si(001)-2×1: rows of dimers, eight to a cell. Each dangling bond bears Cl, except at the reacting site. The site is the two atoms of one dimer (Si and Si), which are bare. What it costs to uncover a site isn't counted. In the equation, * marks a group on the surface.", "molecules": ["tert-butylphosphine"], "series": [{"series": "dissociative adsorption, as the reaction changes (crystal: Si; face: (001)-2×1; cover of the other sites: Cl; at the two atoms of one dimer (bare Si and bare Si))", "what_changes": "the reaction", "here": "PH₂C(CH₃)₃(g) → PH₂* + C(CH₃)₃*"}, {"series": "dissociative adsorption, as the cover of the other sites changes (reaction: PH₂C(CH₃)₃(g) → PH₂* + C(CH₃)₃*; crystal: Si; face: (001)-2×1; at the two atoms of one dimer (bare Si and bare Si))", "what_changes": "the cover of the other sites", "here": "Cl"}], "method": {"slab": "The slab has 7 atomic layers, and was built at the bulk's r²SCAN+rVV10 lattice constants. Its lowest two layers are held, as is the underside's ending of H. The top's reconstruction and cover were chosen, and weren't tested against others. For this record DFT relaxed all but the 64 held atoms of the slab's 158 (Si₁₁₂H₃₂Cl₁₄), in a periodic cell of 15.37 by 15.37 Å at 90° (2.36 nm²) that is 27.5 Å high.", "dft": "Plane-wave PAW DFT in our DFT code, with a cutoff of 510 eV (around which the plane waves fade out), the single k-point (0.25, 0.25), Gaussian smearing of 0.02 eV and a dipole correction. Each gas is one molecule in a box, at the same cutoff. Structures were converged on r²SCAN+rVV10's own forces, to 0.03 eV/Å unless a doubt says otherwise, by our optimiser, in which a learned potential only chooses the next point. Each energy is then a single point with a search for lower electronic states, magnetic ones included. The values in HSE06-D3(BJ), rev-vdW-DF2, RPBE and ωB97M-V are such single points on r²SCAN+rVV10's structures, and not those methods' own minima or saddles. RPBE has no dispersion term, so can put a state that dispersion binds, as it does a large adsorbed molecule, far too high.", "search": "Paths were searched with the potential PET-MAD (PET-MAD-S 1.6, learned from r²SCAN without spin), with D3(BJ) added. From 2 choices of reacting atoms it relaxed 336 poses with the bonds half made, tried to climb from 48 of them to saddles, and drove the bonds from 30 other starts, and found 11 paths, repeats included. 3 of the lowest paths were then tried in DFT. A path, or another reaction altogether, may exist.", "warnings": "The optimiser's points go through the program's interface for dynamics, which can warn of a trajectory's energy whenever the search jumps to an unrelated structure. A real change of electronic state at a given structure shows against its single point, and is then listed as a doubt."}, "known_errors": ["This sort of step missed our check against measurements. Against 3 measured activation energies of hydrides' and HCl's sticking on Si(001) and Ge(001), with zero-point terms added and the lowest of our mechanisms for each, r²SCAN+rVV10 was off by 0.33 eV on average (98% of their mean size), and too low in each. On the same structures the error was 0.26 eV (77%) in HSE06-D3(BJ), 0.21 eV (62%) in rev-vdW-DF2, 0.19 eV (57%) in RPBE. An apparent activation energy of sticking is only a rough measure of the saddle's energy from the gas.", "In 94 random steps of this kind, a second search with two to four times the tries found a path more than 0.1 eV lower, or one with no barrier, in 6, where barriers averaged 1.0 eV. Six slower ones hadn't ended, and neither search can find a mechanism that wasn't among its routes.", "On our structures, mostly of non-metals, VASP's single points repeated 133 of r²SCAN+rVV10's barriers to 0.008 eV on average (1% of their mean size), and 159 reaction energies to 0.012 eV (1%). A finer k-mesh moved such values by under 0.01 eV on average (under 1%), and by 0.17 eV at most.", "Energies are electronic ones, extrapolated to no smearing, with no zero-point, thermal or entropy terms and no spin–orbit coupling. They hold for this slab and coverage, and the slab's size wasn't varied for this case."], "reacting_bonds": {"where_the_product's_search_began": "PH₂ goes to a surface Si atom and C(CH₃)₃ to the other", "bonds_to_form": ["P159–Si12", "C160–Si11"], "bonds_to_break": ["P159–C160"]}, "outcome": "No path for this step was found, so the barrier is unknown. One search ended thus: “It reacted in another way first.” The product is the lowest that a separate search with the potential found, relaxed by DFT.", "values": [{"quantity": "barrier", "definition": "No path was found.", "eV": null}, {"quantity": "adsorption energy", "definition": "The energy of the adsorbed complex less that of the reactants apart. It's negative where the gas binds, before it reacts. Only places near the reacting sites were searched.", "eV": {"r²SCAN+rVV10": -2.06, "HSE06-D3(BJ)": -2.27, "rev-vdW-DF2": -1.91, "RPBE": -0.9}, "agreement": "The slab's 3 methods with dispersion agree on the sign, and span 0.36 eV, or 17% of r²SCAN+rVV10's value. RPBE, without dispersion, has the same sign as r²SCAN+rVV10."}, {"quantity": "reaction energy", "definition": "The energy of the surface after the step less that of the reactants apart. It's negative where the step releases energy.", "eV": {"r²SCAN+rVV10": -2.49, "HSE06-D3(BJ)": -2.63, "rev-vdW-DF2": -2.24, "RPBE": -0.63}, "agreement": "The slab's 3 methods with dispersion agree on the sign, and span 0.39 eV, or 16% of r²SCAN+rVV10's value. RPBE, without dispersion, has the same sign as r²SCAN+rVV10."}], "notes": ["HSE06-D3(BJ)'s values are less sure, since the program warned of the surface before the step (dispersion reference change)."], "states": {"about": "All of these are r²SCAN+rVV10's, unless a key names another method. An atom's number is its place in the cell, and a bonded neighbour is any atom within about 1.3 times the sum of the covalent radii, which at a saddle can be a mere contact. Energies count from the surface before the step, with any arriving gas far away. Stiff vibrations are the harmonic ones above 1300 cm⁻¹, of the atoms around the reacting bonds alone. Bader's charges are left out where their basins were doubtful, and on a slab with covalent bonds between like atoms, where their signs can mislead. Löwdin's are on another scale, and are too positive by the electrons that their orbitals miss, as their mean shows. A slab's gap and edges are those of the whole thin slab at its k-points, surface states and underside included, so they aren't the material's own. Those points omit Γ, so they can overstate even the slab's gap, and serve only to compare states. Where a molecule has no bound empty level, its LUMO is a state of its box. The dipole is the whole cell's, and is positive where its positive end is on top.", "in_order": [{"state": "the surface before the step", "is": "a minimum", "bonded_neighbours_Å": {"Si11": "Si12 2.30, Si27 2.38, Si23 2.38", "Si12": "Si11 2.30, Si28 2.33, Si24 2.33"}, "loewdin_charges_e": {"Si11": -0.08, "Si12": 0.24, "mean of all atoms": 0.04}, "gap_eV": {"r²SCAN+rVV10": 1.18, "HSE06-D3(BJ)": 1.57}, "band_edges_from_the_vacuum_eV": {"r²SCAN+rVV10": {"highest_filled": -6.08, "lowest_empty": -4.9}, "HSE06-D3(BJ)": {"highest_filled": -6.34, "lowest_empty": -4.77}}, "dipole_e_Å": -1.12}, {"state": "the arriving gas", "is": "a molecule of PC₄H₁₁", "lengths_Å": {"P159–C160": 1.88}, "stiff_vibrations_per_cm": [2367, 2375], "bonded_neighbours_Å": {"P159": "H174 1.42, H173 1.42, C160 1.88", "C160": "C165 1.53, C169 1.53, C161 1.53, P159 1.88"}, "loewdin_charges_e": {"P159": 0.2, "C160": -0.04, "mean of all atoms": 0.03}, "homo_lumo_gap_eV": {"r²SCAN+rVV10": 5.8, "HSE06-D3(BJ)": 6.06}}, {"state": "the adsorbed complex", "is": "a minimum off the path, the lowest that was found with the gas whole, which may lie at another site", "energy_eV": -2.06, "lengths_Å": {"P159–C160": 1.85, "P159–Si11": 2.32, "H171–Cl151": 2.71}, "stiff_vibrations_per_cm": [2453, 2472], "bonded_neighbours_Å": {"Si11": "P159 2.32, Si23 2.38, Si27 2.38, Si12 2.43", "Cl151": "Si7 2.08", "P159": "H174 1.41, H173 1.41, C160 1.85, Si11 2.32", "C160": "C169 1.53, C161 1.53, C165 1.53, P159 1.85", "H171": "C169 1.09"}, "loewdin_charges_e": {"Si11": 0.09, "Cl151": -0.23, "P159": 0.6, "C160": -0.04, "H171": 0.2, "mean of all atoms": 0.04}, "gap_eV": {"r²SCAN+rVV10": 1.34, "HSE06-D3(BJ)": 1.75}, "dipole_e_Å": -0.31, "other_bonds_since_the_reactants": "Si11–P159 formed"}, {"state": "the surface after the step", "is": "a minimum", "energy_eV": -2.49, "lengths_Å": {"P159–Si12": 2.27, "C160–Si11": 1.93, "P159–C160": 4.13}, "stiff_vibrations_per_cm": [2385, 2408], "bonded_neighbours_Å": {"Si11": "C160 1.93, Si23 2.37, Si27 2.39, Si12 2.42", "Si12": "P159 2.27, Si28 2.35, Si24 2.37, Si11 2.42", "P159": "H173 1.42, H174 1.42, Si12 2.27", "C160": "C169 1.53, C161 1.53, C165 1.53, Si11 1.93"}, "loewdin_charges_e": {"Si11": 0.32, "Si12": 0.13, "P159": 0.02, "C160": -0.11, "mean of all atoms": 0.04}, "gap_eV": {"r²SCAN+rVV10": 1.84, "HSE06-D3(BJ)": 2.3}, "band_edges_from_the_vacuum_eV": {"r²SCAN+rVV10": {"highest_filled": -6.13, "lowest_empty": -4.3}, "HSE06-D3(BJ)": {"highest_filled": -6.46, "lowest_empty": -4.16}}, "dipole_e_Å": -0.87}]}, "structures": {"about": "Positions in Å of the reacting groups and the atoms that hold them, with the vacuum along +z. The slab is periodic in its plane, so two bonded atoms may be printed a cell apart. The minima and saddles are r²SCAN+rVV10's.", "the surface before the step": "Si11 8.25 7.69 15.22; Si12 10.44 7.69 14.54; Si23 7.80 5.82 13.80; Si24 11.43 5.73 13.76; Si27 7.80 9.55 13.80; Si28 11.43 9.65 13.76", "the surface after the step": "Si11 8.44 7.64 15.12; Si12 10.85 7.71 15.04; Si23 7.82 5.77 13.81; Si24 11.44 5.79 13.78; Si27 7.77 9.57 13.87; Si28 11.41 9.60 13.75; P159 11.77 8.02 17.10; C160 7.69 7.38 16.88; C161 6.39 6.61 16.67; H162 5.86 6.52 17.62; H163 5.73 7.13 15.98; H164 6.55 5.60 16.30; C165 8.67 6.59 17.76; H166 8.12 6.17 18.61; H167 9.14 5.75 17.24; H168 9.45 7.24 18.15; C169 7.37 8.71 17.56; H170 6.94 8.50 18.55; H171 8.26 9.32 17.71; H172 6.64 9.29 17.00; H173 12.95 8.58 16.56; H174 12.30 6.71 17.19"}, "run_times": ["relaxations with the learned potential PET-MAD and D3(BJ) (158 atoms): 107 s on 8 vCPUs (AMD EPYC).", "search for the step's paths with the learned potential PET-MAD and D3(BJ), 2 runs (174 atoms): 5,030 to 11,367 s each on 16 vCPUs (AMD EPYC, Intel Xeon).", "r²SCAN+rVV10 relaxation in our DFT code, with the learned potential PET-MAD choosing the steps, 8 runs (158 to 174 atoms): 65 to 208 s each on 16 vCPUs (AMD EPYC, AMD EPYC 9R45, Intel Xeon, Intel Xeon 6975P-C).", "r²SCAN+rVV10 single point in our DFT code, with a search for lower electronic states, 8 runs (158 to 174 atoms): 126 to 415 s each on 16 vCPUs (AMD EPYC, Intel Xeon).", "r²SCAN+rVV10 relaxation of a molecule in our DFT code, with the learned potential PET-MAD choosing the steps (16 atoms): 19 s on 8 vCPUs (AMD EPYC).", "r²SCAN+rVV10 single point of a molecule in our DFT code, with a search for lower electronic states (16 atoms): 26 s on 8 vCPUs (AMD EPYC).", "r²SCAN+rVV10 search for saddles and their ends in our DFT code, with the learned potential PET-MAD choosing the steps, 2 runs (174 atoms): 5,789 to 9,049 s each on 16 vCPUs (AMD EPYC).", "search for the lowest product with the learned potential PET-MAD and D3(BJ) (174 atoms): 700 s on 16 vCPUs (AMD EPYC).", "rev-vdW-DF2 single point of a molecule in our DFT code, with a search for lower electronic states (16 atoms): 16 s on 8 vCPUs (AMD EPYC).", "RPBE single point of a molecule in our DFT code, with a search for lower electronic states (16 atoms): 11 s on 8 vCPUs (AMD EPYC).", "HSE06-D3(BJ) single point of a molecule in our DFT code, with a search for lower electronic states (16 atoms): 23 s on 8 vCPUs (AMD EPYC).", "rev-vdW-DF2 single point in our DFT code, with a search for lower electronic states, 4 runs (158 to 174 atoms): 73 to 156 s each on 16 vCPUs (AMD EPYC).", "RPBE single point in our DFT code, with a search for lower electronic states, 4 runs (158 to 174 atoms): 59 to 240 s each on 16 vCPUs (AMD EPYC, Intel Xeon).", "HSE06-D3(BJ) single point in our DFT code, with a search for lower electronic states (158 atoms): 27 s on one H200.", "HSE06-D3(BJ) single point in our DFT code, with a search for lower electronic states, 2 runs (174 atoms): 660 to 868 s each on 16 vCPUs (AMD EPYC).", "r²SCAN+rVV10 force constants by finite differences in our DFT code, 4 runs (158 to 174 atoms): 429 to 1,738 s each on 16 vCPUs (AMD EPYC, Intel Xeon).", "r²SCAN+rVV10 force constants by finite differences in our DFT code (16 atoms): 229 s on 8 vCPUs (AMD EPYC).", "a run of our DFT code that needed more memory (174 atoms): 2,223 s on 16 vCPUs (Intel Xeon).", "ωB97M-V single point in our DFT code, with a search for lower electronic states (174 atoms): 2,553 s on 32 vCPUs (AMD EPYC 9755).", "HSE06-D3(BJ) single point in our DFT code, with a search for lower electronic states (174 atoms): 28 s on one H100.", "ωB97M-V single point in our DFT code, with a search for lower electronic states (174 atoms): 85 s on one H100."]}